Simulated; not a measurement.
{"formula": "KPb2Br5", "space_group": "I4/mcm", "property": "Seebeck coefficient against doping and temperature", "of": {"carriers": "electrons"}, "method": {"name": "Boltzmann equation at a constant relaxation time, on HSE06's bands with spin–orbit coupling, as our own script fitted them to its levels and r²SCAN's", "program": "The DFT code and BoltzTraP2 26.3.1", "known_error": "In our only tests with gaps over 1 eV in r²SCAN, on three oxides and TiCoSb, whose gaps reach 2.2 eV, it fell short of all 14 measured coefficients, typically by a third."}, "notes": ["BoltzTraP2 interpolated the bands from 134 k-points that symmetry leaves distinct, and misses further points near the edges by about 1 meV.", "Each mass is that of one parabolic band with as many electrons and the same conductivity or Seebeck coefficient.", "While one sign of carrier conducts, the coefficient depends on how the relaxation time changes with energy, and not on its length. The second set of values has scattering in proportion to the density of states, which in doped crystals missed measurements by more, nearly always falling short, and sometimes had the wrong sign.", "The highest power factor is sought among the dopings of 10¹⁷ to 10²¹ per cm³ that give the coefficient the carriers' own sign, and leave the Fermi level within 0.5 eV of the gap.", "Doping only moves the Fermi level in the static crystal's bands, which is crude at 10²¹ per cm³. Phonon drag and polarons are left out, and whether the crystal can be so doped or so heated isn't calculated.", "The remaining notes are on the crystal's structure and ground state.", "Without spin–orbit coupling, the gap in r²SCAN+rVV10 of a halide of Tl or Pb is typically about 10% too narrow.", "With spin–orbit coupling a gap in r²SCAN+rVV10 is usually too narrow, so it needn't be nearer the real one than the gap without."], "caution": "Some of these results are doubtful; see the notes after them.", "values": {"net_doping_per_cm3": [1e+18, 1e+19, 1e+20, 1e+21], "seebeck_coefficient_microvolt_per_K": {"300 K": [-516, -319, -135, -45], "600 K": [-603, -405, -214, -80], "900 K": [-662, -464, -270, -107]}, "seebeck_coefficient_with_scattering_by_density_of_states_microvolt_per_K": {"300 K": [-469, -274, -99, 25], "600 K": [-549, -351, -158, 3], "900 K": [-599, -401, -205, -30]}, "seebeck_coefficient_by_axis_microvolt_per_K": {"a": {"300 K": [-517, -320, -135, -45], "600 K": [-603, -405, -214, -79], "900 K": [-662, -464, -270, -106]}, "c": {"300 K": [-482, -284, -96, -56], "600 K": [-574, -377, -192, -108], "900 K": [-669, -472, -285, -169]}}, "conductivity_over_relaxation_time_1e18_per_ohm_m_s": {"300 K": [0.038, 0.38, 3.4, 18], "600 K": [0.029, 0.29, 2.7, 16], "900 K": [0.022, 0.22, 2.1, 14]}, "conductivity_over_relaxation_time_by_axis_1e18_per_ohm_m_s": {"a": {"300 K": [0.056, 0.56, 5.1, 27], "600 K": [0.043, 0.43, 4.0, 24], "900 K": [0.032, 0.32, 3.1, 21]}, "c": {"300 K": [0.0017, 0.017, 0.12, 0.49], "600 K": [0.001, 0.01, 0.085, 0.47], "900 K": [0.00071, 0.007, 0.065, 0.47]}}, "fermi_level_above_the_conduction_band_bottom_eV": {"300 K": [-0.1, -0.03, 0.04, 0.23], "600 K": [-0.25, -0.13, 0.0, 0.2], "900 K": [-0.43, -0.25, -0.07, 0.17]}, "conductivity_mass_in_electron_masses": {"300 K": [0.74, 0.75, 0.82, 1.6], "600 K": [0.96, 0.97, 1.0, 1.7], "900 K": [1.3, 1.3, 1.4, 2.0]}, "seebeck_mass_in_electron_masses": {"300 K": [1.2, 1.2, 1.1, 1.5], "600 K": [1.2, 1.2, 1.2, 1.4], "900 K": [1.2, 1.2, 1.2, 1.3]}, "highest_power_factor_over_relaxation_time_1e10_W_per_m_K2_s": {"300 K": 6.5, "600 K": 13, "900 K": 19}, "doping_at_that_power_factor_per_cm3": {"300 K": 7e+19, "600 K": 2e+20, "900 K": 4e+20}, "seebeck_coefficient_at_that_power_factor_microvolt_per_K": {"300 K": -163, "600 K": -162, "900 K": -171}, "gap_of_these_bands_eV": 3.18}, "structure": {"cell": {"a": 8.353, "c": 14.127}, "sites": [["K", "4a", 0, 0, 0.25], ["Pb", "8h", 0.1622, 0.6622, 0], ["Br", "4c", 0, 0, 0], ["Br", "16l", 0.156, 0.656, 0.3596]], "relaxed_in": "r²SCAN+rVV10", "starting_structure": "a calculated one from the Materials Cloud three-dimensional crystals database, as copied in the data set Massive Atomic Diversity"}, "ground_state": {"method": "r²SCAN+rVV10", "program": "dft", "energy_above_hull_meV_per_atom": 0, "magnetic_order": "none"}, "notes_on_the_results": {"notes": ["The bands are r²SCAN's, corrected by a fit to HSE06's own levels at 34 k-points. Near the edges the fit misses a point that is left out of it by about 3 meV, on average.", "The bands have a gap of 3.18 eV, against a gap of 2.73 eV in r²SCAN with spin–orbit coupling.", "Within 0.3 eV of their bottom, the conduction bands have minima at the zone-boundary point k = (0, 0, 1) (one valley) and at the zone-boundary point k = (0, 0, 1) (one valley, 0.21 eV higher). Here k is in the reciprocal axes of the conventional cell. Valleys with a barrier of under 15 meV between them count as one.", "The values without an axis are for grains of all orientations side by side. It can conduct under 5% as well along c as it does at best, so the coefficient there is of little use."]}, "run_times": {"this_property": ["r²SCAN single point, 2 runs (16 atoms): 9 s (3×3×3 k-mesh) and 13 s (75 k-points) on 4 vCPUs (AMD EPYC).", "r²SCAN single point with band energies, 3 runs (16 atoms, 3×3×3 k-mesh): from 7 s (bands at 26 k-points) to 11 s (bands at 38 k-points) on 16 vCPUs (AMD EPYC), summing to 26 s.", "r²SCAN+SOC single point with band energies, 4 runs (16 atoms, 3×3×3 k-mesh): from 11 s (bands at 4 k-points) to 88 s (bands at 73 k-points) on 16 vCPUs (AMD EPYC), summing to 3.0 min.", "Gaussian-process model of a hybrid's correction to the bands, 3 runs: 1 to 2 s each on 4 vCPUs (Intel Xeon), summing to 4 s.", "HSE06+SOC single point with band energies, 2 runs (16 atoms, 2×2×2 k-mesh, light settings): 76 s (bands at 12 k-points) and 1.7 min (bands at 18 k-points) on 32 vCPUs (AMD EPYC).", "BoltzTraP2, band interpolation and Boltzmann transport (16 atoms, 17 bands, 134 irreducible k-points): 4 s on 4 vCPUs (Intel Xeon).", "BoltzTraP2, band interpolation and search for valleys (16 atoms, 17 bands, 134 irreducible k-points): 2 s on 4 vCPUs (Intel Xeon).", "Together these used 2.5 vCPU-hours."]}}